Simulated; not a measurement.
{"formula": "Sr6Ag5Ga", "space_group": "Immm", "property": "relaxed structure and formation energy", "method": {"name": "r²SCAN", "program": "dft", "known_error": "On alloys and other crystals with few anions or none in our tests, it missed measured formation enthalpies by 0.05 eV per atom and volumes by 1.5% on average. Its competing phases and elements may have used any of our builds. Put on one zero, their energies agreed within 0.13 meV per atom in nine of ten, but about one magnetic run in fifty ended in another state."}, "notes": ["A learned potential took the relaxation's first steps, and DFT finished it. No distortion of lower symmetry was looked for, except any that an order of spins or orbitals brings, so the crystal may be unstable against one.", "The hull is built from a list of measured and predicted phases of these elements, in the same method. Most of those were relaxed by a learned potential and then loosely by DFT, which in a few left the potential's cell as it was.", "In our tests the cohesive energies of 22 transition metals missed by 0.4 eV per atom on average, and a compound carries its elements' errors in proportion.", "The states at the Fermi level are averaged over about 0.1 eV.", "A label such as Sr1 counts that element's sites, in the structure's order.", "The formation energy is relative to fcc Sr (ferromagnetic in r²SCAN, unlike the real metal; the moments lower that metal by about 8 meV per Sr atom), fcc Ag and α-Ga.", "Our list of phases has no other structure of this formula, so none was compared."], "values": {"formation_energy_eV_per_atom": -0.259, "energy_above_hull_meV_per_atom": 65, "cohesive_energy_eV_per_atom": 2.59, "band_gap_eV": 0.0, "states_at_fermi_level_per_eV_per_atom": 0.74, "unenhanced_sommerfeld_coefficient_mJ_per_K2_per_mol_of_atoms": 1.75, "density_g_per_cm3": 5.31, "volume_Å3_per_atom": 29.55, "magnetic_order": "none", "dimensions_of_bonding": 3, "is_polar": false, "nearest_neighbours_Å": {"Sr–Ga": 3.34, "Sr–Ag": 3.36}, "neighbours": {"Sr1": "2 Ga at 3.35 Å, 6 Ag (2 at 3.36, 2 at 3.39 and 2 at 3.40 Å) and 6 Sr (1 at 3.83, 4 at 3.87 and 1 at 3.96 Å)", "Sr2": "1 Ga at 3.34 Å, 7 Ag at 3.36 to 3.41 Å and 6 Sr at 3.86 to 3.94 Å", "Ag1": "8 Sr (4 at 3.36 and 4 at 3.39 Å)", "Ag2": "8 Sr (4 at 3.38, 2 at 3.39 and 2 at 3.40 Å)", "Ag3": "8 Sr (6 at 3.36 and 2 at 3.41 Å)", "Ga": "8 Sr (4 at 3.34 and 4 at 3.35 Å) [cube]"}, "shortest_distances_of_other_pairs_Å": {"Ag–Ag": 3.89, "Ag–Ga": 3.9}, "lowest_mixture_of_other_formulas": [{"formula": "SrAg", "space_group": "Pnma", "share_of_atoms": 0.833, "formation_energy_eV_per_atom": -0.289, "structure_is_from": "the Materials Project"}, {"formula": "Sr8Ga7", "space_group": "P2_13", "share_of_atoms": 0.139, "formation_energy_eV_per_atom": -0.481, "structure_is_from": "the Materials Project"}, {"formula": "SrGa2", "space_group": "P6/mmm", "share_of_atoms": 0.028, "formation_energy_eV_per_atom": -0.602, "structure_is_from": "the Materials Project"}], "energy_above_that_mixture_meV_per_atom": 65}, "structure": {"cell": {"a": 5.498, "b": 7.794, "c": 16.547}, "sites": [["Sr", "4g", 0, 0.2542, 0], ["Sr", "8l", 0, 0.2477, 0.3352], ["Ag", "2b", 0, 0.5, 0.5], ["Ag", "4i", 0, 0, 0.1668], ["Ag", "4j", 0.5, 0, 0.3332], ["Ga", "2c", 0.5, 0.5, 0]], "relaxed_in": "r²SCAN", "before_relaxation": {"source": "a calculated one from the Alexandria database", "space_group": "Immm", "cell": {"a": 5.541, "b": 7.872, "c": 16.617}, "sites": [["Sr", "4g", 0, 0.2544, 0], ["Sr", "8l", 0, 0.2477, 0.335], ["Ag", "2b", 0, 0.5, 0.5], ["Ag", "4i", 0, 0, 0.1672], ["Ag", "4j", 0.5, 0, 0.3332], ["Ga", "2c", 0.5, 0.5, 0]]}}, "notes_on_the_results": {"notes": ["No lower state came from starting with parallel spins. The first, coarse run had moments, which died in the relaxation."]}, "run_times": {"relaxation_and_ground_state": ["The learned potential PET-MAD, first guess at the structure, which DFT may not use (12 atoms): 23 s on 4 vCPUs (Intel Xeon).", "r²SCAN single point, 2 runs (12 atoms): 14 s (120 k-points, light settings) and 16 s (24 k-points, spin-polarised) on 4 vCPUs.", "r²SCAN single point, 3 runs (12 atoms): from 9 s (120 k-points, spin-polarised, light settings) to 10 s (243 k-points) on 16 vCPUs (Intel Xeon), summing to 29 s.", "r²SCAN relaxation, 2 runs (12 atoms, 120 k-points, spin-polarised, 4 steps): 20 to 42 s each on 16 vCPUs.", "r²SCAN single point with band energies (12 atoms, 135 k-points, bands at 110 k-points): 19 s on 16 vCPUs (Intel Xeon).", "Together these used 33 vCPU-minutes."]}}